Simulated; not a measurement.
{"property": "adsorption energy", "adsorbate": "Si(OEt)4", "adsorbate_name": "tetraethoxysilane", "adsorbate_formula": "C8H20O4Si", "surface": "bare hexagonal La₂O₃(0001)", "series": ["Adsorption of the compounds SiX4 on bare hexagonal La₂O₃(0001), changing the ligands", "Adsorption of Si(OEt)4 on bare oxides, changing the oxide"], "definition": "The energy of the slab with one adsorbate, less those of the relaxed clean slab and the free adsorbate, so that a negative one means binding. It has no zero-point, thermal or spin–orbit term.", "method": "Plane-wave PAW DFT, with a dipole correction and Gaussian smearing of 0.01 eV, extrapolated to none. r²SCAN+rVV10 relaxed the slabs at a cutoff of 570 eV with the Γ point. rev-vdW-DF2, RPBE-D3, HSE06-D3 and ωB97M-V are self-consistent single points on those structures, at 510 eV (570 for ωB97M-V). D3 is the dftd3 library's, with zero damping for RPBE and Becke–Johnson damping for HSE06. The free adsorbate is in a box, at Γ, relaxed from a conformer that the learned potential OrbMol chose. The DFT code's cutoffs are the middle of a smooth edge, and its single points have its search for lower electronic states. The slab's runs have no spin, and that with the adsorbate was tested for a magnetic state.", "slab": "The slab was cut from the bulk crystal, with 2 layers of five planes, of which the lowest is held. Its back is bare and relaxed. Its cell has 54 O and 36 La, and one adsorbate on one side, which is 0.83 per nm².", "search": "The learned potential PET-MAD with D3 and another learned potential proposed poses from 240 starts and 48 further moves. DFT took a few steps in 10 trials, and went on to relax 4. The search was for the whole molecule, and didn't look for its reactions, whose products may lie much lower. Starts were put in contact, so a barrier may lie between the gas and a structure here.", "known_errors": "Against 25 measured energies of small molecules on bare MgO, TiO₂ and ZnO, r²SCAN+rVV10 passed our check. It missed them by 0.12 eV on average (20% of their mean), always binding too strongly, and changes between like cases by 0.08 eV (23%). The other methods' errors in the energies were 9% in rev-vdW-DF2, 17% in RPBE-D3, 24% in HSE06-D3 and 19% in ωB97M-V. None of those adsorbates had Si, so this case counts as unchecked. In 76 adsorptions of molecules on silicon and, less often, its oxide and nitride, mostly weak ones, the mean differences from our values corrected to CCSD(T) were 8% (0.05 eV) for r²SCAN+rVV10, 10% for rev-vdW-DF2, 12% for ωB97M-V, 15% for RPBE-D3 and 17% for HSE06-D3. In 70 random cases, two searches that were at least as thorough as this one differed by over 0.05 eV in five (by up to 1.2 eV, or about 50%), and in a sixth only one of them found a minimum with the molecule whole. So a lower structure is missed in a few per cent or more. In 25 cases, 1.3 to 2 times the area moved the energy by 0.02 eV on average (1%), and 0.19 at most. In 27 cases on nine crystalline faces, a slab half as thick again moved it by 0.01 eV on average (1%) and 0.08 at most, but on rutile TiO₂(110) the thickness moved it by up to 0.3 eV (12%).", "adsorption_energy_eV": {"r²SCAN+rVV10": -2.45, "rev-vdW-DF2": -2.1, "RPBE-D3": -1.85, "HSE06-D3": -2.86, "ωB97M-V": -2.59}, "agreement": "The 5 functionals agree on the sign. They span 1.01 eV, or 41% of r²SCAN+rVV10's value.", "log10_of_the_desorption_rate_per_s": {"about": "Only an estimate, which takes the binding energy for the barrier. Its prefactor of 1e16 per second is assumed, and could be off by two or three powers of ten. Each 0.1 eV of error in the energy is about another, and r²SCAN+rVV10 mostly binds too strongly, so the true rate is probably higher, and may lie outside the range. A reaction may come first.", "150 °C": {"r²SCAN+rVV10": -13, "range_over_the_functionals": [-18, -6]}, "300 °C": {"r²SCAN+rVV10": -6, "range_over_the_functionals": [-9, 0]}}, "in_r²SCAN+rVV10": {"geometry": {"about": "A bond here is a distance within 0.4 Å of the sum of two covalent radii, or 0.3 Å with H.", "binding": "3 of its O are each bonded to 1 La of the surface; its Si is bonded to 1 O of the surface.", "bonds_to_the_surface": {"adsorbate O (which had bonds to 1 C and 1 Si) to surface La (which had bonds to 6 O)": {"ang": [2.54, 2.55, 2.55], "bond_index_ICOBI": [0.32, 0.32, 0.32]}, "adsorbate Si (which had bonds to 4 O) to surface O (which had bonds to 3 La)": {"ang": [1.74], "bond_index_ICOBI": [0.58]}}, "height_of_its_lowest_O_over_the_outermost_O_ang": 1.9, "its_most_changed_bonds_free_and_adsorbed_ang": {"Si–O": [[1.625, 1.734], [1.625, 1.732], [1.625, 1.71], [1.625, 1.692]], "C–O": [[1.427, 1.41], [1.427, 1.431], [1.427, 1.431], [1.427, 1.43]]}, "largest_move_in_the_slab_but_for_H_ang": {"O": 0.26}, "shortest_distance_to_its_periodic_images_ang": 3.35}, "parts_of_the_energy_eV": {"straining_the_slab": 0.31, "straining_the_adsorbate": 2.61, "between_its_periodic_images_without_the_slab": -0.02, "joining_the_two_in_those_shapes": -5.35}, "rVV10's_term_within_the_whole_eV": -0.79, "bader_charges_e": {"net_on_the_adsorbate's_atoms": -0.01, "at_its_closest_bonds_before_and_after": {"adsorbate O (which had bonds to 1 C and 1 Si)": [-1.42, -1.41], "surface La (which had bonds to 6 O)": [2.09, 2.12], "adsorbate Si (which had bonds to 4 O)": [3.32, 3.33], "surface O (which had bonds to 3 La)": [-1.38, -1.51]}}, "dipole_of_the_free_adsorbate_debye": 0.01, "shift_of_the_vacuum_level_on_adsorption_eV": -0.14, "other_relaxed_structures": [{"binding": "3 of its O are each bonded to 1 La of the surface; its Si is bonded to 1 O of the surface.", "closest_bonds": ["adsorbate O (which had bonds to 1 C and 1 Si) to surface La (which had bonds to 6 O), 2.54 Å", "adsorbate O (which had bonds to 1 C and 1 Si) to surface La (which had bonds to 6 O), 2.54 Å"], "energy_from_the_same_zero_eV": -2.41}, {"binding": "2 of its O are each bonded to 1 La of the surface; its Si is bonded to 1 O of the surface; 1 of its C is bonded to 1 La of the surface; 1 of its H is bonded to 1 La of the surface.", "closest_bonds": ["adsorbate O (which had bonds to 1 C and 1 Si) to surface La (which had bonds to 6 O), 2.46 Å", "adsorbate O (which had bonds to 1 C and 1 Si) to surface La (which had bonds to 6 O), 2.49 Å"], "energy_from_the_same_zero_eV": -1.69}], "structure": {"about": "In Å, from the slab's nearest atom, with z along the outward normal.", "cell_ang": [[11.786, 0.0, 0.0], [-5.893, 10.207, 0.0], [0.0, 0.0, 34.0]], "adsorbate": ["Si 0.06 -0.03 1.74", "C -3.35 -1.99 2.62", "C -1.84 -1.98 2.57", "O -1.37 -1.00 1.64", "H -3.77 -2.27 1.65", "H -3.74 -1.00 2.88", "H -3.70 -2.71 3.35", "H -1.48 -2.96 2.23", "H -1.41 -1.79 3.56", "C 1.92 -2.69 3.20", "C 2.38 -1.34 2.70", "O 1.54 -0.86 1.65", "H 2.62 -3.08 3.95", "H 0.93 -2.61 3.66", "H 1.87 -3.40 2.37", "H 2.39 -0.61 3.51", "H 3.39 -1.41 2.28", "C 0.12 3.88 2.67", "C 0.86 2.56 2.56", "O 0.18 1.69 1.65", "H 0.10 4.40 1.70", "H -0.91 3.73 2.99", "H 0.62 4.53 3.39", "H 1.87 2.73 2.17", "H 0.95 2.07 3.53", "C -0.80 0.18 5.66", "C -0.97 0.56 4.21", "O 0.06 -0.03 3.45", "H 0.17 0.52 6.03", "H -1.58 0.63 6.28", "H -0.84 -0.91 5.79", "H -1.96 0.24 3.85", "H -0.96 1.65 4.11"], "nearest_atoms_of_the_slab": ["O 0.00 0.00 0.00", "La 2.04 -1.17 -0.82", "La -1.99 -1.18 -0.83", "La 0.03 2.31 -0.82", "O 2.03 3.42 -0.32", "O -1.94 -3.46 -0.31", "O 2.01 -3.46 -0.30", "O 4.00 0.00 -0.29", "O -3.94 0.00 -0.33", "O -5.86 -3.42 -0.21", "O -1.97 3.42 -0.33", "La -3.92 -4.54 -0.89", "La -5.87 -1.17 -0.88", "La -1.92 5.67 -0.88", "La 3.98 2.26 -0.87", "La 0.03 -4.57 -0.88"]}}, "orbital_levels_from_the_vacuum_eV": {"about": "A thin slab's edges differ from a thick crystal's, and may be those of either face. An empty level within 1.2 eV of the vacuum is left out.", "r²SCAN+rVV10": {"clean_slab_over_the_whole_zone": {"highest_filled": -5.74, "lowest_empty": -1.34}, "free_adsorbate": {"highest_filled": -6.66}, "clean_slab_on_the_mesh": {"highest_filled": -5.81, "lowest_empty": -1.34}, "with_the_adsorbate_on_the_mesh": {"highest_filled": -5.65, "shares_of_those_on_the_adsorbate": [0.0]}}, "HSE06": {"clean_slab_over_the_whole_zone": {"highest_filled": -6.36}, "free_adsorbate": {"highest_filled": -7.52}, "clean_slab_on_the_mesh": {"highest_filled": -6.44}, "with_the_adsorbate_on_the_mesh": {"highest_filled": -6.31, "shares_of_those_on_the_adsorbate": [0.01]}}}, "runs_below": "They are those on the slab with its adsorbate, and any that ran out of memory. The references' had like inputs, and are left out with their warnings. The first steps were stopped after six on purpose, which the DFT code can call a failure.", "run_times": ["run in the DFT code that needed more memory, 5 runs: 47 to 1,789 s each on 8 vCPUs (AMD EPYC, Intel Xeon).", "relaxations with a learned potential, and not DFT (123 atoms): 63 s on one shared H100.", "search for poses with the learned potential PET-MAD-S 1.6.0 and D3 (123 atoms): 1,363 s on 16 vCPUs (AMD EPYC).", "r²SCAN+rVV10 first steps from several poses in the DFT code, 3 runs (123 atoms): 232 to 1,044 s each on 8 vCPUs (AMD EPYC, Intel Xeon).", "r²SCAN+rVV10 relaxation, 4 runs (123 atoms): 40 to 947 s each on 8 vCPUs (AMD EPYC, Intel Xeon).", "r²SCAN+rVV10 single point, 3 runs (123 atoms): 71 to 447 s each on 16 vCPUs (AMD EPYC, Intel Xeon).", "rev-vdW-DF2 and RPBE single points (123 atoms): 88 s on 8 vCPUs (Intel Xeon).", "HSE06 single point (123 atoms): 1,251 s on 8 vCPUs (Intel Xeon).", "ωB97M-V single point (123 atoms): 931 s on 16 vCPUs (AMD EPYC)."]}